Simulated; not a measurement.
{"formula": "Sn5W8O22", "space_group": "P6_3/m", "property": "point defect", "of": {"defect": "Cl on O's site", "site": ["O", "2a", 0, 0, 0.25]}, "method": {"name": "DD-RSH-CAM supercell at one k-point, with the atoms held where r²SCAN left them after a search in PBEsol, and corrected for its size", "program": "VASP 6.6.1, with our DFT code for the band gap and the permittivities, and pydefect 0.10.1 for the correction", "known_error": "Seventeen donors' levels were 0.19 eV from measured ones on average, but the six deeper than 0.1 eV were 0.4 off and the worst 1.7."}, "notes": ["Only the nearest neighbours are listed, so longer bonds may be left out.", "The remaining notes are on the crystal's structure and ground state.", "The gap in r²SCAN is typically 20 to 30% too narrow, by our tests."], "caution": "Some of these results are doubtful; see the notes after them.", "values": {"host_band_gap_eV": 2.67, "stable_charges": [1, 0], "transition_levels": [{"charges": "+1/0", "above_valence_band_eV": null, "below_conduction_band_eV": null}]}, "structure": {"cell": {"a": 7.735, "c": 18.634}, "sites": [["Sn", "4f", "1/3", "2/3", 0.0681], ["Sn", "6h", 0.1153, 0.3109, 0.25], ["W", "4f", "1/3", "2/3", 0.6702], ["W", "12i", 0.0561, 0.2225, 0.5599], ["O", "2a", 0, 0, 0.25], ["O", "6h", 0.4656, 0.1657, 0.25], ["O", "12i", 0.0563, 0.2334, 0.1224], ["O", "12i", 0.1219, 0.465, 0.6246], ["O", "12i", 0.1336, 0.72, 0.0029]], "relaxed_in": "r²SCAN", "starting_structure": "a calculated one from the Open Quantum Materials Database"}, "ground_state": {"method": "r²SCAN", "program": "our DFT code", "energy_above_hull_meV_per_atom": 6, "magnetic_order": "none"}, "notes_on_the_results": {"notes": ["Charges from +1 to −1 were calculated, in a supercell of 210 atoms whose images lie 13.4 Å apart. There, at one mean-value k-point, away from Γ, VASP relaxed twelve defect structures with PBEsol, and then, with r²SCAN, the best at each charge that the defect held. A relaxation stops, often at its first step in the second functional, once it is predicted to gain under 4 meV more in the first or 8 meV in the second, and that gain is counted. One that runs out of steps may have up to 50 meV left. The size correction (after Kumagai and Oba) uses a static permittivity of 16 to 25 by axis. Of three sites it is on the one that is lowest at a charge of +1, by 0.20 and 0.55 eV in PBEsol. Its other charges were started only there, and on another site its levels may differ. Of the five sites that O has, only three were calculated.", "VASP then ran DD-RSH-CAM on two of the defect's structures and on the perfect cell, with the atoms held. Those are the states that were stable in r²SCAN or might become so, and the hybrid hasn't tested any other charge. The valence-band top is the perfect cell's highest level, moved by r²SCAN's step from its k-point to the true top, and the gap of 2.7 eV is DD-RSH-CAM's by our DFT code. These values leave out spin–orbit coupling, which narrows the ground state's gap by 0.07 eV. DD-RSH-CAM's share of exact exchange falls from 100% at short range to 15% at long range, which is the inverse of the crystal's electronic permittivity, and is half way between at 0.4 Å. Where a band edge is made of d levels whose shell isn't full, DD-RSH-CAM's gap can be far too wide: by 1 to 3 eV in the monoxides from MnO to NiO (Liu et al., 2020, J. Phys.: Condens. Matter 32, 015502). In our tests it is 0.7 eV too wide in TiO₂, whose shell is empty, and in LiCoO₂, whose cobalt has no moment, it is 6.5 eV where HSE06 gives 4.2.", "A carrier is widely spread in the hybrid. In so small a cell its exchange with itself and the size correction then make its level too deep, so that isn't settled.", "As the Fermi level rises through the gap, the defect's charge goes from +1 to 0. (+1/0) isn't settled, and came out 2.11 eV above the valence-band top and 0.56 eV below the conduction-band bottom. No negative state was found to be stable in the gap.", "Counting from the valence-band top, the study from r²SCAN's energies, in HSE06's gap of 2.4 eV, has (+1/0) not settled.", "At a charge of +1, it has 3 Sn at 2.59 Å and 6 O at 2.88 Å, where O had 3 Sn at 2.11 Å and 6 O at 2.88 Å. At a charge of 0, with one unpaired electron and 50% of the atoms' spin on five W, it has 3 Sn at 2.60 Å and 6 O at 2.84 to 2.98 Å, where O had 3 Sn at 2.11 Å and 6 O at 2.88 Å.", "At a charge of 0 a carrier has a wide orbital, which in so small a cell gains up to 0.19 eV too much by exchange with itself, so it may be bound that much less. At a charge of 0 the structure wasn't relaxed in the hybrid, and may spread the electron too far in so polar a crystal, so its level may be deeper.", "At a charge of −1 the extra electrons spread widely from each of the search's usual starting structures that settled in PBEsol, whose conduction band lies too low. So three distorted starting structures were relaxed again at a k-point where that band lies 0.08 eV higher. None gave a settled structure with those electrons localised in the gap. A DX centre isn't ruled out."]}, "run_times": {"this_property": ["Our DFT code, r²SCAN DFPT permittivity and Born charges with their ground state (70 atoms, 32 k-points, further k-points of its own for the field's response): 10 s on one H100 GPU.", "Our DFT code, RPA@r²SCAN dielectric matrix at one q-point with its ground state (70 atoms, 1 k-point, 4,027 empty bands, 100 eV screening cutoff): 7.7 min on 16 vCPUs (AMD EPYC).", "Our DFT code, DD-RSH-CAM single point (70 atoms, 9 k-points): 3.6 min on 32 vCPUs (AMD EPYC).", "Our DFT code, DD-RSH-CAM's screened stand-in single point with band energies (70 atoms, 9 k-points, bands at 1 k-point): 4.7 min on 32 vCPUs (AMD EPYC).", "Our DFT code, HSE06 single point with band energies (70 atoms, 9 k-points, bands at 1 k-point): 3.8 min on 32 vCPUs (AMD EPYC).", "Our DFT code, r²SCAN single point with band energies (70 atoms, 32 k-points, bands at 4 k-points): 19 s on 16 vCPUs (AMD EPYC).", "Our DFT code, r²SCAN DFPT Γ-point phonons, permittivity and Born charges with their ground state (70 atoms, 32 k-points, further k-points of its own for the field's response): 17 min on 16 vCPUs (AMD EPYC).", "pydefect, finite-size charge corrections, 23 runs: 2 to 12 s each on 4 vCPUs, summing to 89 s.", "Its runs, timed or not, include those on the perfect crystal, and the semilocal search for the defect's structures."]}}